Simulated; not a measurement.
{"formula": "La2CuSnS5", "space_group": "Cmc2_1", "property": "relaxed structure and formation energy", "method": {"name": "r²SCAN", "program": "dft", "known_error": "On compounds other than oxides and halides in our tests, it missed measured formation enthalpies by 0.06 eV per atom and volumes by 1.6% on average. Its competing phases and elements may have used one too. Put on one zero, their energies agreed within 0.13 meV per atom in nine of ten, but about one magnetic run in fifty ended in another state."}, "notes": ["A learned potential took the relaxation's first steps, and DFT finished it. No distortion of lower symmetry was looked for, except any that an order of spins or orbitals brings, so the crystal may be unstable against one.", "The values with spin–orbit coupling rest on a further run, with no atom moved. All the others leave it out.", "The hull is built from a list of measured and predicted phases of these elements, in the same method. Most of those were relaxed by a learned potential and then loosely by DFT, which in a few left the potential's cell as it was.", "In our tests the cohesive energies of 22 transition metals missed by 0.4 eV per atom on average, and a compound carries its elements' errors in proportion.", "The states at the Fermi level are averaged over about 0.1 eV.", "A label such as La1 counts that element's sites, in the structure's order.", "Our list of phases has no other structure of this formula, so none was compared.", "r²SCAN puts Cu's and Ag's filled d levels too high, so such a compound's gap is typically 0.6 to 1.1 eV too narrow, and can close."], "values": {"formation_energy_eV_per_atom": -1.549, "energy_above_hull_meV_per_atom": 80, "cohesive_energy_eV_per_atom": 4.86, "band_gap_eV": 0.0, "states_at_fermi_level_per_eV_per_atom": 0.29, "unenhanced_sommerfeld_coefficient_mJ_per_K2_per_mol_of_atoms": 0.68, "density_g_per_cm3": 5.21, "volume_Å3_per_atom": 21.97, "magnetic_order": "none", "formation_energy_with_spin_orbit_eV_per_atom": -1.547, "band_gap_with_spin_orbit_eV": 0.0, "states_at_fermi_level_with_spin_orbit_per_eV_per_atom": 0.29, "dimensions_of_bonding": 3, "is_polar": true, "nearest_neighbours_Å": {"Cu–S": 2.28, "Sn–S": 2.61, "La–S": 2.89}, "neighbours": {"La1 and La2": "8 S at 2.89 to 3.26 Å [more S from 4.00 Å]", "Cu": "4 S (2 at 2.28, 1 at 2.30 and 1 at 2.40 Å) [CuS₄ tetrahedron, angles 98 to 122°]", "Sn": "6 S at 2.61 to 2.77 Å [SnS₆ octahedron, angles 84 to 102°]", "S1": "2 Cu at 2.28 Å (122° apart), 1 Sn at 2.61 Å and 2 La at 3.01 and 3.26 Å", "S2 and S3": "2 Sn at 2.74 to 2.77 Å and 3 La at 2.99 to 3.06 Å", "S4": "1 Cu at 2.40 Å, 1 Sn at 2.75 Å and 4 La (2 at 3.03 and 2 at 3.08 Å)", "S5": "1 Cu at 2.30 Å and 4 La (2 at 2.89 and 2 at 2.97 Å)"}, "shortest_distances_of_other_pairs_Å": {"La–Cu": 3.51, "La–Sn": 3.75, "Cu–Sn": 3.81, "La–La": 3.99, "Cu–Cu": 3.99, "Sn–Sn": 3.99}, "lowest_mixture_of_other_formulas": [{"formula": "La3CuSnS7", "space_group": "P6_3", "share_of_atoms": 0.889, "formation_energy_eV_per_atom": -1.792, "structure_is_from": "the Materials Project"}, {"formula": "SnS", "space_group": "Pnma", "share_of_atoms": 0.074, "formation_energy_eV_per_atom": -0.488, "structure_is_from": "the Materials Project"}, {"formula": "Cu", "share_of_atoms": 0.037}], "energy_above_that_mixture_meV_per_atom": 80}, "structure": {"cell": {"a": 3.988, "b": 16.749, "c": 11.839}, "sites": [["La", "4a", 0, 0.1137, 0], ["La", "4a", 0, 0.1214, 0.3832], ["Cu", "4a", 0, 0.4976, 0.7066], ["Sn", "4a", 0, 0.1907, 0.6847], ["S", "4a", 0, 0.0393, 0.6332], ["S", "4a", 0, 0.2911, 0.0279], ["S", "4a", 0, 0.3002, 0.3466], ["S", "4a", 0, 0.3551, 0.6878], ["S", "4a", 0, 0.4972, 0.4008]], "relaxed_in": "r²SCAN", "before_relaxation": {"source": "a calculated one from the Alexandria database", "space_group": "Cmc2_1", "cell": {"a": 3.986, "b": 16.819, "c": 11.88}, "sites": [["La", "4a", 0, 0.1142, 0], ["La", "4a", 0, 0.1204, 0.3823], ["Cu", "4a", 0, 0.4973, 0.7039], ["Sn", "4a", 0, 0.1903, 0.6848], ["S", "4a", 0, 0.0384, 0.6276], ["S", "4a", 0, 0.2914, 0.0256], ["S", "4a", 0, 0.2995, 0.3498], ["S", "4a", 0, 0.3548, 0.6877], ["S", "4a", 0, 0.4963, 0.3984]]}}, "notes_on_the_results": {"notes": ["Through its 8 S, La1 shares faces with 3 La, edges with 3 La, 2 Cu and 3 Sn, and corners with 4 La, 2 Cu and 3 Sn. Through its 8 S, La2 shares faces with 3 La and 1 Sn, edges with 3 La, 2 Cu and 2 Sn, and corners with 4 La, 2 Cu and 2 Sn. Through its 4 S, Cu shares edges with 4 La, and corners with 4 La, 2 Cu (Cu–S–Cu 122°) and 3 Sn. Through its 6 S, Sn shares a face with 1 La, edges with 5 La and 2 Sn, and corners with 5 La and 3 Cu.", "The formation energy is relative to double hcp La, fcc Cu, grey Sn and orthorhombic S₈.", "No lower state came from starting with parallel or opposed spins.", "Its electrons could fill whole bands, but these overlap the next by at least 0.70 eV."]}, "run_times": {"relaxation_and_ground_state": ["The learned potential PET-MAD, first guess at the structure, which DFT may not use (18 atoms): 15 s on 4 vCPUs (AMD EPYC).", "r²SCAN single point, 2 runs (18 atoms): 33 s (120 k-points, light settings) and 49 s (24 k-points, spin-polarised) on 4 vCPUs (AMD EPYC).", "r²SCAN single point, 9 runs: from 13 s (18 atoms, 144 k-points, light settings) to 2.0 min (36 atoms, 72 k-points, spin-polarised, light settings) on 16 vCPUs (AMD EPYC), summing to 6.8 min.", "r²SCAN relaxation (18 atoms, 120 k-points, 7 steps): 35 s on 16 vCPUs (AMD EPYC).", "r²SCAN single point with band energies, 2 runs (18 atoms, 120 k-points): 21 s (bands at 37 k-points) and 68 s (bands at 133 k-points) on 16 vCPUs (AMD EPYC).", "r²SCAN single point with density of states (18 atoms, 81 k-points, 648-point k-mesh for the density of states): 35 s on 16 vCPUs (AMD EPYC).", "r²SCAN+SOC single point with density of states (18 atoms, 81 k-points, 648-point k-mesh for the density of states): 2.9 min on 16 vCPUs (AMD EPYC).", "Together these used 3.4 vCPU-hours."]}}